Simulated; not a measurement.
{"formula": "C8HKN4O2", "space_group": "P2_1/c", "property": "Bader charges", "method": {"name": "r²SCAN+rVV10, with Bader's analysis of the density", "program": "our DFT code", "known_error": "In our tests on over 100 crystals, our DFT code's and VASP's mean charges of an element differed by 0.01 e in the median, and by about 0.3 e at most, in perchlorates, where our DFT code's match a calculation with all the electrons."}, "notes": ["Sites are numbered by element in the order of the structure's list, and are given only where an element's atoms differ by 0.05 e or more.", "A Bader charge is not an oxidation state: in a salt it's usually smaller, and in an alloy it also counts how the atoms share the space.", "Our own script averages the atoms' charges, and gives any maximum of the density on a bond between two like atoms of a non-metal or metalloid to those atoms.", "The remaining notes are on the crystal's structure and ground state.", "The gap in r²SCAN+rVV10 is typically 20 to 30% too narrow, by our tests."], "caution": "The crystal's structure or ground state is in some doubt; see the notes after the results.", "values": {"mean_charges_e": {"K": 0.9, "C": 0.78, "O": -1.22, "N": -1.3, "H": 0.51}, "charges_of_unlike_sites_e": {"C1": 1.48, "C2": 0.95, "C3": 1.55, "C4": 0.97, "C5": 0.12, "C6": 0.91, "C7": 0.23, "C8": 0.0}, "mean_basin_volumes_Å3": {"K": 19.5, "C": 8.2, "O": 17.8, "N": 18.9, "H": 3.0}}, "structure": {"cell": {"a": 4.007, "b": 9.325, "c": 21.455, "beta": 95.96}, "sites": [["K", "4e", 0.1538, 0.1121, 0.402], ["C", "4e", 0.1757, 0.1231, 0.2211], ["C", "4e", 0.2693, 0.5164, 0.4387], ["C", "4e", 0.3196, 0.1987, 0.6552], ["C", "4e", 0.3322, 0.7319, 0.9609], ["C", "4e", 0.3457, 0.0558, 0.172], ["C", "4e", 0.3757, 0.5926, 0.6676], ["C", "4e", 0.3914, 0.6512, 0.4219], ["C", "4e", 0.4388, 0.1609, 0.1311], ["O", "4e", 0.0584, 0.0664, 0.2652], ["O", "4e", 0.3568, 0.0808, 0.6326], ["N", "4e", 0.1625, 0.2294, 0.7072], ["N", "4e", 0.1699, 0.0967, 0.9494], ["N", "4e", 0.2727, 0.6422, 0.9956], ["N", "4e", 0.3928, 0.7165, 0.6639], ["H", "4e", 0.0655, 0.1512, 0.7331]], "relaxed_in": "r²SCAN+rVV10", "starting_structure": "a measured one from the Crystallography Open Database"}, "ground_state": {"method": "r²SCAN+rVV10", "program": "our DFT code", "energy_above_hull_meV_per_atom": 300, "magnetic_order": "none"}, "notes_on_the_results": {"notes": ["The remaining notes are on the crystal's structure and ground state.", "Its volume ends 5% smaller than in the measured structure from which it began."]}, "run_times": {"this_property": ["Our DFT code, r²SCAN+rVV10 single point with Bader charges (64 atoms, 48 k-points): 58 s on 16 vCPUs (AMD EPYC)."]}}